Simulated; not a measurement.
{"formula": "Na3Mn2ScSe6", "space_group": "C2/m", "property": "orbital make-up of the electronic states", "method": {"name": "r²SCAN, with Löwdin's projections of the states", "program": "our DFT code", "known_error": "In our tests on 61 crystals, our DFT code and VASP agreed within 0.05 eV on a centre and 1 point on a share nine times in ten, but another choice of orbitals often changes a share by 10 to 60% of itself, and typically moves a centre by 0.1 eV, or by 0.3 for an early metal's d and 0.7 for a metal's p."}, "notes": ["Our DFT code projects the states on free atoms' orbitals, made orthogonal by Löwdin's method, and our own script averages over energy, so counts and shares are approximate.", "A shell's centre is the mean energy of the middle 80% of its filled states, over all its element's atoms, and its marks are the means around their 10% and 90% points. Its count includes its share of the bonds, so a formally empty shell has one too.", "Energies are from the Fermi level, and states are counted down to −12 eV, or −17 for Sc 3d and Se 4p. A shell may have gaps between its marks, so its centre is a mean and needn't be a level. Weight in a distant band can pull a mark far out, and the centre too.", "Densities of states are of both spins, and are converged to about 5%, except beside narrow peaks and in dips. Those at the Fermi level are averaged over about 0.1 eV, so beside a steep edge they take in its tail.", "The rest of the states lies in shells that aren't named, such as most elements' outer s, or in no orbital, as between the atoms. Most metals' empty p shells aren't projected on, so their neighbours' counts and shares take in part of that weight.", "The d shell of Sc is wide enough to take in part of the neighbours' states, so its weight in the filled states and at the Fermi level can be too high.", "These states are calculated without spin–orbit coupling, which would split Se 4p.", "The remaining notes are on the crystal's structure and ground state.", "Without a U, r²SCAN can turn an insulating sulfide or selenide with moments into a metal, as r²SCAN did GaV₄S₈ in our tests, though most such metals had no gap in HSE06 either.", "r²SCAN can give a metal moments that are too large, or that the real one lacks, and can choose the wrong order."], "structure": {"cell": {"a": 6.643, "b": 11.501, "c": 7.247, "beta": 107.84}, "sites": [["Na", "2a", 0, 0, 0], ["Na", "4g", 0, 0.3346, 0], ["Mn", "4h", 0, 0.1667, 0.5], ["Sc", "2d", 0, 0.5, 0.5], ["Se", "4i", 0.2283, 0, 0.7122], ["Se", "8j", 0.242, 0.3288, 0.7121]], "relaxed_in": "r²SCAN", "starting_structure": "a calculated one from the Alexandria database"}, "values": {"filled_shells": {"Mn 3d": {"electrons_per_atom": 5.3, "centre_eV": -3.37, "lower_mark_eV": -4.4, "upper_mark_eV": -1.6}, "Sc 3d": {"electrons_per_atom": 1.6, "centre_eV": null, "lower_mark_eV": null, "upper_mark_eV": -1.4}, "Se 4p": {"electrons_per_atom": 4.9, "centre_eV": -2.64, "lower_mark_eV": -4.4, "upper_mark_eV": -1.0}}, "states_at_the_fermi_level_per_eV_per_atom": 0.38, "mean_states_per_eV_per_atom_in_ranges_from_the_fermi_level": {"−1.5 to 0 eV": 0.35, "−0.3 to 0 eV": 0.38, "0 to 0.3 eV": 0.33, "0 to 1.5 eV": 0.12}, "shares_at_the_fermi_level_percent": {"Se 4p": 69, "Mn 3d": 24, "Sc 3d": 2, "the rest": 5}, "states_at_the_fermi_level_per_eV_per_atom_of_its_element": {"Mn 3d": 0.54, "Sc 3d": 0.11, "Se 4p": 0.52}}, "ground_state": {"method": "r²SCAN", "program": "our DFT code", "energy_above_hull_meV_per_atom": 20, "magnetic_order": "ferromagnetic"}, "notes_on_the_results": {"notes": ["Part of Sc 3d lies far down, among the s bands, which pull its lower mark down to −9.0 eV, and can pull its centre too, which comes out at −2.85 eV, so neither is given as a value.", "Within 1.5 eV of the Fermi level the density of states, per eV and atom and averaged over about 0.1 eV, is highest (0.61) at the lower end of that range. Unaveraged, it is under 0.002, as in a gap or a very light band, from about +0.57 to +1.32 eV."]}, "run_times": {"this_property": ["Our DFT code, r²SCAN single point with density of states (12 atoms, 245 k-points, 1,440-point k-mesh for the density of states, spin-polarised): 2.8 min on 16 vCPUs (Intel Xeon)."]}}